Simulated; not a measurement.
{"formula": "Sc3Ga5O12", "space_group": "Ia-3d", "property": "point defect", "of": {"defect": "O vacancy"}, "method": {"name": "r²SCAN supercell at one k-point, searched from several starting structures in PBEsol, corrected for its size, and set against HSE06's band edges", "program": "VASP 6.6.1, with our DFT code for the band edges and the permittivity, and pydefect 0.10.1 for the correction", "known_error": "Seven anion vacancies' levels were 0.6 eV from measured ones on average; formation energies were 0.5 eV off for Schottky and Frenkel pairs, nearly all in halides, and a like calculation of neutral oxygen vacancies was 0.8 eV off."}, "notes": ["The remaining notes are on the crystal's structure and ground state.", "The gap in r²SCAN is typically 20 to 30% too narrow, by our tests."], "caution": "Some of these results are doubtful; see the notes after them.", "values": {"host_band_gap_eV": 5.45, "stable_charges": [2, 0], "further_charges_may_be_stable": true, "transition_levels": [{"charges": "+2/0", "above_valence_band_eV": 3.23, "below_conduction_band_eV": 2.21}], "formation_energy_with_fermi_level_at_valence_band_top_eV": {"+2": -5.42, "+1": -1.8, "0": 1.05}, "formation_energy_with_fermi_level_in_mid_gap_eV": 0.03, "growth_for_these_energies": {"favours_the_defect": "most", "chemical_potentials_from_elements_at_0_K_eV": {"O": -3.36}, "in_equilibrium_with": ["the phases into which the crystal would decompose, in its place", "solid Ga₂O₃ from the Materials Project", "solid GaO from our own calculations"]}, "opposite_growth": {"chemical_potentials_from_elements_at_0_K_eV": {"O": -1.1}, "in_equilibrium_with": ["the phases into which the crystal would decompose, in its place", "O₂ gas at 1000 K and 1 bar"], "adds_to_formation_energy_eV": 2.26}, "capture_of_a_carrier": {"charge_before": 0, "captures": "hole", "zero_phonon_line_eV": 2.85, "relaxation_energy_eV": 1.24, "mean_phonon_energy_meV": 49, "huang_rhys_factor": 25.0, "classical_barrier_to_nonradiative_capture_eV": 0.53, "emission_peak_if_radiative_eV": 1.62, "emission_width_at_300_K_eV": 0.68}}, "structure": {"cell": {"a": 11.95}, "sites": [["Sc", "24c", 0.125, 0, 0.25], ["Ga", "16a", 0, 0, 0], ["Ga", "24d", 0.375, 0, 0.25], ["O", "96h", 0.0242, 0.0596, 0.6519]], "relaxed_in": "r²SCAN", "starting_structure": "a calculated one from the Alexandria database"}, "ground_state": {"method": "r²SCAN", "program": "our DFT code", "energy_above_hull_meV_per_atom": 51, "magnetic_order": "none"}, "notes_on_the_results": {"notes": ["Charges from +2 to 0 were calculated, in a supercell of 80 atoms whose images lie 10.3 Å apart. There, at one mean-value k-point, away from Γ, VASP relaxed about 13 defect structures with PBEsol, and then, with r²SCAN, the best at each charge that the defect held. A relaxation stops, often at its first step in the second functional, once it is predicted to gain under 4 meV more in the first or 8 meV in the second, and that gain is counted. One that runs out of steps may have up to 50 meV left. The size correction (after Kumagai and Oba) uses a static permittivity of 21.", "Aligned by the mean electrostatic potential, HSE06's valence-band top lies 0.73 eV below r²SCAN's, and its conduction-band bottom 0.48 eV above r²SCAN's, whose gap is 4.23 eV with the supercell's settings. Unless it is said below, a deep level stays put while those edges move, so its depth changes by that edge's shift.", "The level (+2/0) takes more than one electron at once (negative U), and there the charge +1 lies 0.38 eV higher.", "At a charge of +2, one O atom nearby moves 1.2 Å, to lie between two empty sites, and then has 2 Ga at 1.89 to 1.94 Å and 1 Sc at 2.26 Å. At a charge of 0, its 2 nearest Ga (at first 1.83 to 1.97 Å away) move by 0.1 to 0.4 Å inwards.", "These energies put the crystal 51 meV per atom above its competing phases of other formulas, so it is taken as level with them, which narrows the chemical potentials' range or fixes them.", "At a charge of 0 the defect can capture a hole from the valence-band top, which frees 2.85 eV. The atoms then move, and give 1.24 eV to phonons, so the emission peaks at 1.62 eV. Of that relaxation, 0.38 eV is the correction for the cell's size, mostly for the ions' polarisation beyond it. The motion and its forces are only those within the cell. By the forces that set off that motion, the phonons' mean energy is 49 meV, and so the Huang–Rhys factor is 25. That makes the band 0.58 eV wide at half its height in the cold, and 0.68 eV at 300 K. The two states' parabolas cross 0.53 eV up, which is the classical barrier to capture without light. Any error in HSE06's gap passes into these energies. This capture is at the level (+1/0), 2.85 eV above the valence-band top and 2.59 eV below the conduction-band bottom. That isn't among the levels above, since the state at a charge of +1 misses being stable by 0.38 eV where it comes nearest. In that state, with one unpaired electron and 39% of the atoms' spin on one Ga, its 2 nearest Ga (at first 1.83 to 1.97 Å away) move by up to 0.1 Å outwards and 0.2 Å inwards. Stiff modes rule the phonons' mean energy, so the Huang–Rhys factor is a lower bound. The hole is taken from its band's edge, though by this method it first traps itself in this crystal, by 0.66 eV, which would lower the zero-phonon line by as much. In our tests in GaN, this method's emission peaks were 0.15 to 0.9 eV too low.", "No run was made at a negative charge, since the search stops where PBEsol shows no level of the defect's own for more electrons, so such a state isn't ruled out.", "O₂ is taken as no richer than at 1000 K and 1 bar, and all else is at 0 K. With the Fermi level less than 2.71 eV above the valence-band top its energy is below zero, so it would form until it had pushed the Fermi level back. No growth is in equilibrium with so unstable a crystal. Its own atoms' chemical potentials are on average 0.05 eV higher than those that are used, and one element's may be many times that, which would shift the formation energies, but not the levels.", "Only the nearest neighbours are listed, so longer bonds may be left out. HSE06 often makes so wide a gap too narrow, by a few tenths of an eV or, in the widest, by over 2 eV, so levels may lie further from one edge or both than is given, and one just inside the true gap may be missed. The edges' error also passes into the formation energies of charged states, and of those with a shallow or localised carrier.", "At +2 the search also started with the cation that has lost its O bonded to another anion nearby. Where that left a charge with several likely forms, r²SCAN relaxed each, and chose among them. A lower form that none of the starts leads to isn't ruled out."]}, "run_times": {"this_property": ["Our DFT code, r²SCAN single point (80 atoms, 3×3×3 k-mesh): 19 s on 4 vCPUs (Intel Xeon 6975P-C).", "Our DFT code, HSE06 single point (80 atoms, 2×2×2 k-mesh): 4.2 min on 16 vCPUs (Intel Xeon).", "Our DFT code, r²SCAN single point with band energies (80 atoms, 3×3×3 k-mesh, bands at 4 k-points): 25 s on 4 vCPUs (Intel Xeon 6975P-C).", "Our DFT code, r²SCAN DFPT Γ-point phonons, permittivity and Born charges with their ground state (80 atoms, 3×3×3 k-mesh, further k-points of its own for the field's response): 11 s on one H100 GPU.", "pydefect, finite-size charge corrections, 17 runs: 2 to 4 s each on 4 vCPUs, summing to 39 s.", "Its runs, timed or not, include those on the perfect crystal, and any on an element, but not those behind its hull of competing phases."]}}